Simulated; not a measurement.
{"material": "amorphous SiO₂/largely crystalline HfO₂ with an oxide layer of 50% Dy and 50% Sn", "family": "dipole layers between amorphous silica and largely crystalline hafnia", "design": {"dopant": "Sn", "codopant": "Dy", "share": 50}, "added_cations_1e14_per_cm2": {"Dy": 3.63, "Sn": 3.63}, "method": "Learned potentials made this structure. NEP89 quenched the two films, and PET-MAD relaxed them, and then, with every mass set to 25 u, melted the middle of the stack at 5000 K, held it at 3200 K for 4.5 ps, cooled it to 1400 K in 9 ps and then to 100 K, and relaxed it. r²SCAN in our DFT code at 500 eV (PAW, Γ point, dipole correction) then relaxed it for up to 12 steps, towards 0.12 eV/Å. Atoms tagged 0 stayed where the potentials put them, and those tagged 2 moved as one body. The undoped stacks' and crystalline oxides' values were calculated beforehand in our DFT code, with the same PAW files. A threshold shift is the vacuum step of a blank, which is the same stack with a layer of HfO₂, less this stack's. The learned potential is poor for open 4f shells, so it melted Y in place of Dy, and only the DFT relaxation tells the two apart. There Dy is trivalent, with its 4f electrons held in the core, so their levels are left out of the gap.", "check_against_measurements": "This method missed its check: for six elements, differences between mean shifts were 0.32 V off, where 0.25 was allowed and predicting no change gives 0.44. That supports a large change's direction, and not its size. The other quantities are unchecked. Measured with Dy alone, in other stacks: about −0.25 V from a 1 nm cap, of which an unknown share reached the interface (Van Elshocht et al., Journal of Vacuum Science and Technology B 27, 209, 2009). No measured shift was compared for Sn.", "limits": "There is no silicon channel, gate metal or fixed charge, and the layer was put at the interface by hand. The potentials have no explicit long-range electrostatics. PET-MAD's energies favour large dipoles more than r²SCAN's do, so it probably exaggerates differences between layers. The slab's free faces can set its gap. The melt's height is fixed by an assumed volume for each oxide, which the added thickness mostly repeats.", "note": "This is one small glass. Its step scatters from glass to glass by 0.6 to 1.2 V, depending on the layer, so only the mean of many is a prediction. A state's shares are as our DFT code divides it among the atoms, and another division would give other shares.", "caution": "Some of these results are doubtful; see the notes after them.", "zero_of_the_shifts": "The blank only adds HfO₂ to HfO₂, which should shift nothing, yet its vacuum step lies 0.26 ± 0.05 V from that of the stack with no layer, for an unknown cause. So the zero of these shifts is unsure by about that much, and those from the blank were mostly more negative than the measured ones. This layer's mean shift is negative from the blank and positive from the stack with no layer, so the calculation doesn't show which way it moves a threshold.", "threshold_shift_of_all_cells_V": {"mean": -0.231, "standard_error": 0.069, "cells": 121, "mean_from_the_stack_with_no_layer": 0.03}, "r2SCAN": {"vacuum_step_hafnia_less_silica_eV": -2.337, "slab_gap_eV": 3.65, "highest_filled_state_shares": {"O": 0.96, "Si": 0.03, "Hf": 0.0, "Dy": 0.0, "Sn": 0.01}, "lowest_empty_state_shares": {"O": 0.58, "Si": 0.05, "Hf": 0.03, "Dy": 0.04, "Sn": 0.3}, "threshold_shift_V": 0.334, "largest_force_left_eV_per_angstrom": 0.115, "dopants": {"Dy": {"effective_coordination_number": 5.09, "oxygen_bond_angstrom": 2.244, "share_of_its_oxygens_on_Si": 0.44, "share_of_its_oxygens_on_Hf": 0.62}, "Sn": {"effective_coordination_number": 4.63, "oxygen_bond_angstrom": 2.004, "share_of_its_oxygens_on_Si": 0.55, "share_of_its_oxygens_on_Hf": 0.45}}, "Si_O_Si_bridges": 37, "oxygens_on_one_Si": 22, "O_O_bonds": 0}, "structure_from_the_learned_potentials": {"cell_angstrom": [10.5, 10.5, 30.0], "elements": "O O Si O Si Si Si O O O O Si O O O O O O O Si O Si O Si O Si Si O O Si O Si O O O O O Si O O Si O Si Si O O Si O O O O Si Si O O O Si O Si O O O O O O O O Si O Si Si O Hf O O Hf O Hf O O Hf O Hf O O O O O Hf Hf O O Hf O O O O Hf O O Hf O O O O O O O Hf Hf O O O O Hf O Hf O Hf Hf O O Hf Hf Hf O O Hf O O Hf O Hf O O O O Hf O Hf O O O O Dy O Sn O Dy O O O O O Sn Sn O O Dy O Sn O Dy O O O", "tags": "0111000110110110100101010110110110111100010001011111101100011000100111012211111112222121122112112121121111221221212222211222112122222111221121211111111111111111111111", "positions_angstrom": [[1.367, 3.552, 9.256], [2.187, 6.447, 12.883], [7.071, 4.579, 9.712], [7.895, 0.648, 11.408], [2.68, 0.043, 7.461], [1.785, 3.06, 7.76], [7.221, 2.867, 6.145], [4.8, 0.617, 11.768], [8.926, 8.847, 11.047], [1.906, 1.447, 7.693], [6.339, 9.011, 11.526], [4.84, 9.482, 11.926], [5.672, 4.278, 8.848], [9.962, 3.889, 18.892], [3.322, 9.514, 18.893], [3.459, 10.0, 8.807], [0.819, 3.575, 11.736], [0.466, 3.497, 6.835], [2.461, 7.602, 8.786], [10.282, 4.368, 12.653], [6.526, 1.433, 5.744], [4.631, 6.753, 17.987], [8.234, 2.994, 7.497], [7.586, 9.721, 10.796], [9.153, 5.465, 6.767], [5.864, 4.799, 12.505], [7.798, 9.382, 15.311], [6.089, 9.77, 6.978], [4.968, 2.594, 19.362], [4.078, 1.992, 12.342], [8.081, 5.749, 9.085], [10.46, 9.364, 11.079], [2.888, 4.981, 10.776], [5.876, 3.805, 6.358], [5.392, 3.164, 12.171], [0.762, 8.349, 12.038], [7.171, 2.133, 13.926], [3.252, 5.408, 12.289], [10.291, 7.312, 8.08], [7.688, 7.738, 7.555], [4.943, 3.433, 7.668], [7.058, 8.034, 14.692], [8.811, 6.591, 7.888], [9.366, 3.856, 6.615], [3.839, 0.305, 6.313], [3.828, 8.641, 10.94], [5.399, 0.698, 6.71], [4.756, 5.98, 12.481], [5.966, 3.168, 16.066], [6.735, 5.19, 11.212], [9.476, 9.042, 18.879], [0.675, 7.014, 12.888], [7.079, 3.397, 14.936], [5.242, 8.067, 8.768], [7.676, 3.137, 10.119], [10.142, 5.957, 12.208], [3.756, 8.474, 9.339], [8.5, 3.417, 5.225], [6.584, 8.789, 8.145], [3.038, 2.356, 11.129], [3.536, 1.559, 13.801], [1.533, 9.385, 7.164], [3.312, 3.668, 7.458], [7.314, 9.8, 9.194], [4.958, 5.273, 17.552], [0.505, 9.265, 9.557], [5.182, 1.82, 7.9], [9.56, 8.068, 17.564], [8.901, 3.621, 12.651], [2.049, 3.571, 10.712], [1.046, 8.33, 8.343], [0.372, 7.272, 14.469], [8.345, 9.708, 23.24], [4.847, 0.644, 24.768], [3.795, 9.542, 15.953], [1.696, 0.273, 19.189], [2.582, 1.53, 20.28], [2.732, 1.075, 15.58], [2.734, 4.128, 18.71], [4.251, 1.208, 17.128], [10.011, 2.898, 20.652], [10.092, 5.576, 22.959], [1.34, 4.457, 23.244], [3.095, 0.32, 22.956], [3.093, 5.568, 22.95], [8.743, 6.644, 17.588], [10.095, 0.326, 22.948], [0.634, 1.85, 14.934], [1.553, 5.776, 18.612], [6.595, 7.044, 24.341], [1.343, 0.642, 24.769], [1.292, 9.168, 20.779], [5.121, 10.004, 17.504], [1.34, 3.085, 24.719], [1.249, 3.951, 21.093], [10.44, 6.455, 19.778], [4.84, 3.086, 24.723], [8.601, 5.426, 19.289], [3.092, 3.042, 22.762], [5.066, 7.318, 19.521], [6.49, 3.3, 20.474], [8.342, 5.896, 24.775], [3.009, 6.944, 17.78], [8.041, 7.059, 20.437], [3.578, 6.751, 15.143], [10.368, 1.039, 19.884], [10.093, 8.299, 22.762], [6.594, 8.297, 22.758], [4.56, 3.294, 17.427], [10.094, 7.046, 24.347], [4.844, 5.895, 24.764], [4.85, 4.331, 21.199], [10.095, 3.05, 22.761], [7.977, 1.891, 20.418], [3.095, 7.041, 24.337], [3.094, 8.294, 22.754], [10.096, 1.793, 24.342], [6.596, 0.325, 22.951], [6.595, 1.791, 24.346], [3.163, 3.38, 20.515], [8.472, 4.311, 21.118], [8.345, 0.643, 24.768], [1.344, 9.708, 23.24], [3.094, 1.791, 24.347], [9.916, 8.115, 20.701], [2.498, 6.473, 20.299], [8.344, 8.338, 24.714], [3.224, 8.228, 20.52], [4.843, 8.336, 24.712], [8.346, 3.084, 24.716], [4.844, 4.453, 23.244], [6.595, 5.572, 22.952], [8.344, 4.46, 23.246], [6.598, 10.117, 16.125], [8.779, 1.21, 17.508], [8.354, 9.548, 21.084], [1.346, 8.336, 24.713], [4.845, 9.707, 23.24], [5.404, 7.874, 17.068], [6.545, 8.462, 20.556], [1.346, 5.895, 24.77], [0.731, 5.092, 16.745], [6.589, 3.046, 22.765], [8.998, 8.855, 16.304], [9.526, 5.75, 15.515], [0.326, 4.542, 14.173], [8.451, 0.372, 19.221], [2.979, 3.108, 16.133], [2.017, 8.178, 15.855], [4.855, 9.325, 21.203], [6.642, 9.843, 19.038], [8.658, 10.195, 14.202], [6.616, 4.715, 13.943], [6.992, 4.411, 18.963], [10.498, 0.325, 13.857], [7.509, 2.419, 11.96], [0.623, 7.736, 17.466], [1.438, 0.967, 17.37], [2.347, 4.818, 15.055], [0.149, 0.284, 11.881], [5.069, 8.05, 14.974], [1.531, 9.966, 14.751], [10.209, 2.567, 16.842], [3.21, 4.107, 13.231], [4.464, 9.033, 13.406], [8.489, 3.83, 15.691]]}, "structure_after_r2SCAN": {"cell_angstrom": [10.5, 10.5, 30.0], "elements": "O O Si O Si Si Si O O O O Si O O O O O O O Si O Si O Si O Si Si O O Si O Si O O O O O Si O O Si O Si Si O O Si O O O O Si Si O O O Si O Si O O O O O O O O Si O Si Si O Hf O O Hf O Hf O O Hf O Hf O O O O O Hf Hf O O Hf O O O O Hf O O Hf O O O O O O O Hf Hf O O O O Hf O Hf O Hf Hf O O Hf Hf Hf O O Hf O O Hf O Hf O O O O Hf O Hf O O O O Dy O Sn O Dy O O O O O Sn Sn O O Dy O Sn O Dy O O O", "tags": "0111000110110110100101010110110110111100010001011111101100011000100111012211111112222121122112112121121111221221212222211222112122222111221121211111111111111111111111", "positions_angstrom": [[1.367, 3.552, 9.256], [2.097, 6.437, 12.85], [7.06, 4.593, 9.712], [7.879, 0.643, 11.411], [2.68, 0.043, 7.461], [1.785, 3.06, 7.76], [7.221, 2.867, 6.145], [4.804, 0.637, 11.746], [8.895, 8.837, 11.035], [1.906, 1.447, 7.693], [6.313, 9.015, 11.525], [4.817, 9.501, 11.907], [5.672, 4.278, 8.848], [9.744, 3.874, 18.844], [3.102, 9.492, 18.818], [3.459, 10.0, 8.807], [0.784, 3.58, 11.728], [0.466, 3.497, 6.835], [2.461, 7.602, 8.786], [10.22, 4.337, 12.641], [6.526, 1.433, 5.744], [4.423, 6.742, 17.914], [8.234, 2.994, 7.497], [7.562, 9.719, 10.794], [9.153, 5.465, 6.767], [5.809, 4.813, 12.489], [7.647, 9.377, 15.247], [6.089, 9.77, 6.978], [4.774, 2.559, 19.313], [4.045, 1.987, 12.319], [8.081, 5.749, 9.085], [10.425, 9.362, 11.058], [2.878, 4.962, 10.795], [5.876, 3.805, 6.358], [5.325, 3.188, 12.148], [0.684, 8.345, 12.051], [7.05, 2.115, 13.896], [3.198, 5.411, 12.31], [10.291, 7.312, 8.08], [7.688, 7.738, 7.555], [4.943, 3.433, 7.668], [6.909, 8.026, 14.644], [8.811, 6.591, 7.888], [9.366, 3.856, 6.615], [3.839, 0.305, 6.313], [3.807, 8.655, 10.935], [5.399, 0.698, 6.71], [4.699, 5.993, 12.499], [5.841, 3.168, 16.035], [6.689, 5.207, 11.205], [9.27, 9.011, 18.823], [0.582, 6.991, 12.864], [6.967, 3.374, 14.91], [5.242, 8.067, 8.768], [7.659, 3.152, 10.129], [10.05, 5.926, 12.196], [3.756, 8.474, 9.339], [8.5, 3.417, 5.225], [6.584, 8.789, 8.145], [2.994, 2.341, 11.124], [3.467, 1.556, 13.764], [1.533, 9.385, 7.164], [3.312, 3.668, 7.458], [7.314, 9.8, 9.194], [4.74, 5.266, 17.458], [0.505, 9.265, 9.557], [5.182, 1.82, 7.9], [9.365, 8.038, 17.505], [8.867, 3.537, 12.653], [2.022, 3.569, 10.716], [1.046, 8.33, 8.343], [0.276, 7.222, 14.454], [8.119, 9.676, 23.184], [4.621, 0.611, 24.711], [3.633, 9.554, 15.901], [1.495, 0.254, 19.125], [2.404, 1.497, 20.206], [2.6, 1.081, 15.51], [2.533, 4.112, 18.662], [4.108, 1.202, 17.058], [9.79, 2.88, 20.595], [9.866, 5.544, 22.902], [1.114, 4.425, 23.188], [2.869, 0.288, 22.9], [2.867, 5.535, 22.893], [8.548, 6.613, 17.528], [9.869, 0.293, 22.892], [0.506, 1.856, 14.871], [1.342, 5.754, 18.572], [6.369, 7.011, 24.284], [1.117, 0.61, 24.712], [1.074, 9.142, 20.716], [4.961, 10.003, 17.442], [1.114, 3.052, 24.662], [1.033, 3.924, 21.035], [10.224, 6.43, 19.731], [4.614, 3.053, 24.666], [8.38, 5.403, 19.229], [2.866, 3.009, 22.706], [4.858, 7.302, 19.447], [6.279, 3.278, 20.421], [8.116, 5.864, 24.718], [2.8, 6.917, 17.719], [7.825, 7.034, 20.384], [3.426, 6.791, 15.1], [10.171, 1.02, 19.853], [9.867, 8.267, 22.705], [6.368, 8.265, 22.701], [4.41, 3.273, 17.375], [9.868, 7.014, 24.29], [4.618, 5.862, 24.707], [4.636, 4.302, 21.145], [9.869, 3.017, 22.704], [7.768, 1.869, 20.357], [2.869, 7.008, 24.281], [2.868, 8.261, 22.697], [9.869, 1.76, 24.286], [6.37, 0.292, 22.894], [6.369, 1.758, 24.29], [2.952, 3.354, 20.454], [8.257, 4.29, 21.062], [8.119, 0.61, 24.712], [1.118, 9.675, 23.183], [2.868, 1.758, 24.29], [9.699, 8.086, 20.647], [2.29, 6.462, 20.249], [8.117, 8.305, 24.658], [3.008, 8.218, 20.454], [4.617, 8.303, 24.655], [8.12, 3.052, 24.66], [4.617, 4.42, 23.187], [6.369, 5.54, 22.896], [8.118, 4.427, 23.19], [6.446, 10.104, 16.076], [8.633, 1.201, 17.465], [8.138, 9.527, 21.028], [1.12, 8.304, 24.656], [4.619, 9.674, 23.184], [5.212, 7.868, 17.015], [6.332, 8.438, 20.494], [1.12, 5.863, 24.714], [0.543, 5.043, 16.725], [6.363, 3.013, 22.709], [8.837, 8.83, 16.239], [9.387, 5.719, 15.472], [0.239, 4.522, 14.167], [8.264, 0.358, 19.16], [2.824, 3.101, 16.096], [1.851, 8.184, 15.829], [4.643, 9.296, 21.144], [6.455, 9.828, 18.988], [8.533, 10.185, 14.154], [6.56, 4.712, 13.93], [6.757, 4.407, 18.914], [10.361, 0.335, 13.798], [7.43, 2.405, 11.942], [0.424, 7.689, 17.415], [1.279, 0.966, 17.32], [2.228, 4.856, 15.064], [0.104, 0.29, 11.843], [4.925, 8.066, 14.928], [1.384, 9.968, 14.702], [10.078, 2.568, 16.789], [3.148, 4.133, 13.274], [4.4, 9.097, 13.385], [8.378, 3.785, 15.668]]}, "notes_on_the_results": {"known_limit": "Where our DFT code holds a lanthanide's 4f shell in the core, it uses pslibrary's PAW files with an added f projector. That projector was set by agreement with VASP, so a repeat in VASP isn't wholly independent. "}, "run_times": ["melt and quench of 2 cells with the learned potential PET-MAD, 64 runs (166 atoms): 2,540 to 7,335 s each on 4 vCPUs (AMD EPYC, Intel Xeon).", "r²SCAN relaxation in our DFT code, 127 runs (166 atoms): 110 to 2,167 s each on 16 vCPUs (AMD EPYC, Intel Xeon).", "HSE06 single point in our DFT code, 3 runs (166 atoms): 571 to 743 s each on 16 vCPUs (AMD EPYC)."]}